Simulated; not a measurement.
{"formula": "Ca2MgPN", "space_group": "P4/mmm", "property": "dielectric response", "method": {"name": "r²SCAN perturbation theory, at 0 K", "program": "dft", "known_error": "In our tests against measurements, in r²SCAN, electronic permittivities were typically 5% off (81 crystals)."}, "caution": "Some of these results are doubtful; see the notes after them.", "values": {"static_permittivity": null, "electronic_permittivity": null, "ionic_permittivity": null, "refractive_index": null, "principal_refractive_indices": null, "birefringence": null, "reflectance_below_the_gap": null, "electronic_polarisability_Å3_per_formula_unit": null, "static_permittivity_tensor": null, "electronic_permittivity_tensor": null, "born_charges_e": null, "infrared_active_frequencies_cm-1": null, "permittivity_that_each_adds": null, "other_optical_frequencies_cm-1": null, "highest_polar_longitudinal_frequency_cm-1": null}, "structure": {"cell": {"a": 4.75, "c": 4.126}, "sites": [["Ca", "2e", 0, 0.5, 0.5], ["Mg", "1a", 0, 0, 0], ["P", "1c", 0.5, 0.5, 0], ["N", "1b", 0, 0, 0.5]], "relaxed_in": "r²SCAN", "starting_structure": "a calculated one from the Alexandria database"}, "ground_state": {"method": "r²SCAN", "program": "dft", "energy_above_hull_meV_per_atom": 62, "magnetic_order": "none"}, "notes_on_the_results": {"notes": ["The numbers that follow are only as calculated, and are too unsure to count as results. In r²SCAN the gap is only 0.06 eV, under our limit of 0.1 eV, below which the response to a field may not be converged.", "Electronic permittivity ε∞, with the ions held: 10.37 in the plane of a and b and 8.56 along c, with a mean of 9.76. Well below the gap and above the vibrations, the mean gives a refractive index of 3.125, and the birefringence is 0.295, with the lower index for a field along c. The least direct gap is only 0.06 eV in r²SCAN, whose gaps are usually too narrow, so the electronic permittivity and the figures that grow with it may be too large. In our tests r²SCAN's ε∞ was 7% above measurement in GaAs, but 29% in Cu₂O, whose band edge has d states.", "Born charges in e, as means over directions: Ca +2.31 (principal values +2.07, +2.12 and +2.74), Mg +2.60 (principal values +2.06, +2.87 and +2.87), P −3.58, N −3.64 (principal values −3.99, −3.99 and −2.95).", "The static permittivity is too unsure to count as a result. A vibration at Γ is imaginary, at 45i cm⁻¹, so in r²SCAN the crystal would distort, unless zero-point motion or heat holds it. The ions' response holds only at a minimum. Moving the atoms along the vibration at 45i cm⁻¹ would lower the space group to Amm2 or Pmm2, or further, depending on how its components are combined. From the electrons and the real vibrations alone, the static permittivity would be 22.3 in the plane of a and b and 25.1 along c, with a mean of 23.2. That leaves out a polar vibration that came out imaginary or at zero, so a real crystal's value may be far higher for a field along that vibration's dipole.", "Optical vibrations at Γ, without the longitudinal shift, in cm⁻¹: 45i* (×2), 137*, 148, 154* (×2), 297* (×2), 302*, 413* (×2), 581*. Those marked * are infrared-active. The lowest optical vibration's kinetic energy is 51% Mg and 45% P, and the highest one's 65% N and 35% Mg. With the field that a long polar wave brings, the highest frequency in any direction is 625 cm⁻¹.", "The remaining notes are on the crystal's structure and ground state.", "In r²SCAN, a gap as narrow as this crystal's is often half the real one, or less."]}, "run_times": {"this_property": ["r²SCAN DFPT Γ-point phonons, permittivity and Born charges with their ground state (5 atoms, 384 k-points, 1,300-point k-mesh for the density and further k-points of its own for the field's response): 52 s on 16 vCPUs (Intel Xeon)."]}}